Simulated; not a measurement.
{"formula": "BaSnF6", "space_group": "R-3", "property": "lattice thermal conductivity", "of": {"temperature_K": 600}, "method": {"name": "the phonons' Boltzmann equation with three-phonon, four-phonon and isotope scattering, and wave-like tunnelling between branches, on forces from r²SCAN", "program": "The DFT code, phono3py 4.13 and FourPhonon 1.3, with our own scripts for the force constants", "known_error": "In our tests near 300 K, some in PBEsol, crystals that were too anharmonic for this method or had imaginary modes came out at 0.3 to 4 times the measured value."}, "notes": ["The crystal is taken as perfectly ordered, and any mixing of its elements on one kind of site, as in a solid solution, would usually lower the conductivity, and greatly if their masses differ widely.", "Wavevectors q are in the reciprocal axes of the conventional cell.", "The values leave out spin–orbit coupling.", "The remaining notes are on the crystal's structure and ground state.", "The gap of a halide in r²SCAN is typically 25 to 35% too narrow, by our tests."], "caution": "Some of these results are doubtful; see the notes after them.", "structure": {"cell": {"a": 7.407, "c": 7.383}, "sites": [["Ba", "3a", 0, 0, 0], ["Sn", "3b", 0, 0, 0.5], ["F", "18f", 0.0669, 0.2346, 0.6657]], "relaxed_in": "r²SCAN", "starting_structure": "a calculated one from the Materials Project"}, "values": {"conductivity_W_per_m_K": null}, "ground_state": {"method": "r²SCAN", "program": "dft", "energy_above_hull_meV_per_atom": 0, "magnetic_order": "none"}, "notes_on_the_results": {"notes": ["The conductivity isn't settled, since at 600 K the calculated widths of its phonons are on average 9.2% of their frequencies, and we trust this perturbation theory only up to 8%. Without four-phonon scattering, whose calculated rates are unsure once they are so high, the mean width would be 5.6%. The fitted force constants give no imaginary phonon.", "The solution itself came to 1.09 W/(m K), as a mean over directions. That and the figures below may be far off, and count as no values. In our tests, crystals that were too anharmonic mostly came out at 0.4 to 0.9 times their measured conductivities, but CuI at 4 times. The force constants were fitted to the forces in 170 randomly displaced supercells, with Born charges found by perturbation theory with r²SCAN.", "By direction, the solution came to 1.01 W/(m K) in the plane of a and b, and 1.25 along c.", "The heat capacity is 2.71 MJ/(m³ K). In displacements as large as classical thermal motion's, the cubic forces are 27% of the harmonic ones. The strongest bonds set that figure, which says little of a loosely held atom. Over all the modes, most of which carry little heat, the phonons' widths are on average 9.2% of their frequencies, and would be 5.6% without four-phonon scattering. Four-phonon collisions make 27% of the scattering of those that carry the heat.", "Half of the heat is carried by phonons below 60 cm⁻¹, and nine tenths below 249, in a spectrum that reaches 602 and whose widest gap runs from 316 to 458. Half is carried by free paths of over 2.6 nm, in modes that hold 3.0% of the heat capacity. Half is carried by phonons that are faster than 1.9 km/s, and half by those that live longer than 1.2 ps. These medians follow whichever modes still carry the heat, so more scattering can raise them.", "By frequency, in steps of 50 cm⁻¹ from zero, the shares of the heat are 35, 42, 6, 3, 4, 5 and 0%, with 5% above 350. By branch, counted from the lowest at each wavevector, the first 6 carry 26, 23, 23, 4, 2 and 2%, and the other 18 together 21%.", "These are the 8 modes with the largest shares of the heat on this mesh of 1,029 wavevectors, each with its number of equivalent wavevectors, its frequency, speed and lifetime, and their joint share: branch 3 at q = (1/7, 0, 0), ×6, 29 cm⁻¹, 3.8 km/s, 3.8 ps, 2.9%; branch 1 at q = (1/7, 0, 0), ×6, 13 cm⁻¹, 1.7 km/s, 14 ps, 2.2%; branch 2 at q = (1/7, 0, 0), ×6, 18 cm⁻¹, 2.4 km/s, 6.1 ps, 1.9%; branch 3 at q = (1/7, 0, 1/7), ×6, 35 cm⁻¹, 3.6 km/s, 3.3 ps, 1.8%; branch 3 at q = (0, 1/7, 1/7), ×6, 36 cm⁻¹, 3.5 km/s, 2.6 ps, 1.4%; branch 1 at q = (0, 1/7, 1/7), ×6, 20 cm⁻¹, 2.1 km/s, 5.3 ps, 1.1%; branch 1 at q = (1/7, 0, 1/7), ×6, 22 cm⁻¹, 2.3 km/s, 4.4 ps, 1.0%; branch 2 at q = (0, 1/7, 1/7), ×6, 27 cm⁻¹, 2.7 km/s, 3.1 ps, 1.0%. The modes nearest Γ also stand for the longer waves that the mesh misses, so their shares, and those of the lowest frequencies, depend on the mesh. The four-phonon rates are sampled at random, so the lifetime and share of a mode that is scattered mostly that way can be far off.", "It would be 30% higher without four-phonon scattering, the same with one isotope of each element, and the same by relaxation times. Tunnelling between modes gives 32% of it, or 0.35 W/(m K), which is left out of the shares of the heat above. Our own correction for the longest sound waves, which phono3py's mesh samples poorly, gives 5% of the conductivity. In grains of 100 nm, whose walls scatter every phonon, it is 1.06 W/(m K), or 97% as much. Of the heat in those grains, tunnelling aside, half is carried below 62 cm⁻¹ and nine tenths below 256, and the lowest three branches carry 70%. With the bulk crystal's tunnelling, the conductivity within such a grain is 0.98 W/(m K) along a, 0.98 along b and 1.21 along c. Tunnelling isn't calculated again for the mean values without four-phonon scattering, with one isotope of each element and in grains, but is held at 0.35 W/(m K).", "By the fitted force constants, the lowest optical mode at Γ is 97 cm⁻¹, moving the atoms mostly perpendicular to c, with 62% of its kinetic energy on Ba, 21% on F and 17% on Sn; and the lowest mode of the waves that double the cell, at q = (0, 1/2, 1), is 54 cm⁻¹, moving the atoms mostly along c, with 51% of its kinetic energy on Ba, 29% on Sn and 20% on F.", "At 600 K its phonons are strongly damped. Heat then also shifts their frequencies, which is left out, and can change the value by a third or more.", "A separate calculation of its harmonic spectrum, by frozen waves, found no imaginary mode at its own wavevectors."]}, "run_times": {"this_property": ["Drawing of randomly displaced supercells: 2 s on 4 vCPUs (AMD EPYC).", "r²SCAN single point, 162 runs: from 7 s (24 atoms, 2×2×2 k-mesh) to 20 s (40 atoms, 9 k-points) on 4 vCPUs (AMD EPYC), summing to 35 min.", "r²SCAN single point, 12 runs (40 atoms, 12 k-points): 8 to 11 s each on 16 vCPUs (AMD EPYC), summing to 1.8 min.", "r²SCAN DFPT permittivity and Born charges with their ground state (8 atoms, 81 k-points, further k-points of its own for the field's response): 6 s on 16 vCPUs (AMD EPYC).", "phono3py and FourPhonon, phonon Boltzmann transport with three-phonon scattering and randomly sampled four-phonon processes, after a fit of force constants to given forces (8 atoms, 1,029 three-phonon q-points): 2.8 min on 16 vCPUs (AMD EPYC).", "Together these used 3.6 vCPU-hours."]}}